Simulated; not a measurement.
{"what": "The least recoil energy that knocks NH₃ off a surface, as in sputtering and in the ion step of plasma atomic layer etching", "surface": "a rearranged form of amorphous Si₃N₄ with NH₂ and NH, then modified (added HF: 6 in the cell, or 5.2 per nm²)", "kick": "It's given to the group NH₃, led by its N, along the outward normal. All its atoms get the same velocity, whereas a real collision usually hits one. Of a recoil of the N alone, only 82% would be the motion of the group as a whole, so its threshold could be quite different.", "series": "Other records change the material, its ending, the modifier, its coverage, the kicked atoms or the angle.", "method": "Born–Oppenheimer molecular dynamics in plane-wave PAW DFT, with r²SCAN in VASP, a cutoff of 400 eV and no dipole correction. So these trajectories have PREC = Accurate, a tolerance of 2e-6 eV for the electrons, and steps at most two thirds as long. The cell has Γ alone, Gaussian smearing of 0.08 eV, whose free energy it follows, and the PAW files F, H, N and Si.", "search": "The kicked atoms are given one common velocity, and the rest start still, at 0 K. Velocity Verlet moves them on VASP's forces, with no thermostat and a time step that keeps each move under about 0.1 Å. As bonds stretch, the electrons are solved again from spin-polarised starts, and a lower state is taken. A trial near the threshold then goes back to about where that state became the lower. The energy that it still gains is added to the outward motion of the kicked atoms and their ligands. A trial ends once the leading atom has turned back, or has come clear, with whatever it carries, by 2.5 Å more than the covalent radii's sum and at least 4 Å, or by 0.8 Å less once it's over the whole slab and pulled by under 0.2 eV/Å. One that does neither in 1.6 ps or 1,050 steps, or that nears the slab's next image, counts as not leaving. One that is clear counts as leaving if it has energy to spare. That is its kinetic energy along the normal, less the binding that remains and the numerical drift of the total energy, of which a hot molecule, or one with atoms that weren't kicked, is charged only its rise's share. The binding comes from the slab and the fragment calculated apart, each neutral and as it stands. Kicks are tried until one that takes it off and one that doesn't lie within 6%. That assumes that a stronger kick never does less, which can fail where the atom runs into others or can take them with it. Where that seemed likely, a weaker kick was tried too.", "limits": "This is one site and one direction, and counts only the first flight. What leaves is taken to be neutral, and the electrons stay in their lowest state that was found. Their total spin is free to change, which a real flight may be too quick for, and would then cost more. There are no vibrations, which would spread the threshold, and no spin–orbit coupling, which would lower it for a heavy open-shell atom. It isn't the ion energy at which sputtering begins, since an ion passes on only part of its energy, and that has to be turned outwards.", "check_against_measurements": "Three thresholds in r²SCAN were checked against electron-beam damage. A threshold's largest part is the energy to free an atom, which was checked by 24 elements' cohesive energies, without zero-point or spin–orbit terms. In r²SCAN those are a mean of 0.36 eV (6%) off, and the differences between elements 0.51 eV (25%), of which 94% have the right sign. The three thresholds meet the marks that were set beforehand, and those differences miss theirs, of 20%. Neither check has a surface of this sort, so it's unchecked.", "slab": "F₆H₃₄N₄₆Si₃₁, over 116 Å². The slab was cut from a glass that learned NEP potentials quenched from the melt, and that r²SCAN+rVV10 relaxed to zero stress. Its lower part is held, and the cut bonds there are capped with H. The learned PET-MAD-S 1.6 annealed both the glass and the slab's top, and r²SCAN+rVV10 then chose among several forms. This is one patch of 1.2 nm² of one glass, whose sites differ from each other and from other patches'. Its top has tetrahedra that share an edge, which may be unusually reactive. All that, and any count in its name, describes the surface as it was first made. A further search with nothing added, on learned potentials and then in DFT, found a rearranged form, which is the start here. Its energy against the first, in eV a cell, is -0.89 in r²SCAN+rVV10, -1.07 in RPBE and -0.80 in rev-vdW-DF2. Back bonds broken: 3 Si–N. New ones: 2 Si–N. It has 2 more NH and 1 fewer NH₂. Pairs of tetrahedra that share an edge, which may be unusually reactive: 6, against 5 at first. A real surface needn't have this form. The modified layer is the lowest, in r²SCAN+rVV10 in our DFT code, of those that learned potentials proposed after 7,902 trial structures. A plasma leaves a layer that is less ordered, and often thicker. Its lattice is r²SCAN+rVV10's, from our DFT code. Its free atoms were relaxed in r²SCAN in VASP, to a largest force of 0.04 eV/Å.", "threshold_in_r²SCAN": {"eV": 0.563, "between_eV": [0.56, 0.5908], "found": "where the spare energy vanishes, by interpolation", "the_N_leaves_just_above_it_as": "NH₃", "ratio_to_the_frozen_removal_energy": 1.15}, "the_kicked_atoms": {"about": "In r²SCAN, before the kick. Bonds are judged by distance, up to 1.25 times the covalent radii's sum, but none is counted between a compound's cations, and only one for an H on a non-metal. Bader's charges scatter by about 0.1 e between like atoms.", "kicked_mass_Da": 17.0, "depth_of_the_N_under_the_highest_atom_Å": 2.21, "bonds_to_the_rest_Å": "none", "bonds_within_the_group_Å": {"N–H": [1.02, 1.02, 1.02]}, "nearest_contact": "N–H, at 2.05 Å. With no bond by that rule, it may still be held by its charge or by hydrogen bonds.", "Bader_charges_e": {"the_kicked_N": -1.25, "the_whole_group": 0.04}, "the_slab's_gap_on_these_k_points_eV": 4.46}, "frozen_removal_energy": {"about": "The energy to take the kicked atoms far away with every atom frozen, theirs and the slab's, as single points on the r²SCAN structure. The slab and the free atoms are each neutral, and each the lowest that a few starting spins led to. The other methods start from r²SCAN's electronic states, and only rVV10 has long-range dispersion. Nothing relaxes, so it's more than a desorption energy.", "eV": {"r²SCAN": 0.49, "r²SCAN+rVV10": 0.62, "PBEsol": 0.49, "RPBE": 0.2, "HSE06": 0.39}, "the_methods": "agree that it costs energy", "spread_eV": 0.42, "spread_%_of_r²SCAN's": 86.1, "moments_in_r²SCAN_μB": {"free NH₃": 0, "the slab that is left": 0.0}}, "trials_in_r²SCAN": [{"kick_eV": 0.56, "outcome": "NH₃ comes clear, but would fall back", "after_fs": 404, "steps_calculated": 404, "highest_rise_of_the_group's_centre_Å": 4.98, "kinetic_energy_along_the_normal_eV": 0.04, "binding_that_remains_eV": 0.04, "spare_eV": 0.0, "drift_of_the_total_energy_%_of_the_kick": 0.6}, {"kick_eV": 0.5908, "outcome": "NH₃ leaves", "after_fs": 306, "steps_calculated": 306, "highest_rise_of_the_group's_centre_Å": 4.54, "kinetic_energy_along_the_normal_eV": 0.08, "binding_that_remains_eV": 0.03, "spare_eV": 0.05, "drift_of_the_total_energy_%_of_the_kick": 0.4}], "the_slowest_flight_that_left": {"about": "In r²SCAN, after the kick of 0.5908 eV. The rise, the kinetic energy and the pull are along the normal, for the centre of mass of the kicked atoms with any ligands that hung on them, less any that have broken away. Their moment is that within the PAW spheres, which hold only part of it.", "columns": ["fs", "rise_Å", "kinetic_energy_eV", "the_cell's_potential_energy_eV", "pull_back_eV_per_Å", "moment_μB"], "rows": [[20.0, 0.51, 0.52, 0.06, 0.21, 0.0], [42.0, 1.01, 0.41, 0.14, 0.23, 0.0], [67.0, 1.51, 0.31, 0.24, 0.17, 0.0], [95.0, 2.0, 0.24, 0.33, 0.12, 0.0], [128.0, 2.51, 0.19, 0.37, 0.09, 0.0], [165.0, 3.01, 0.14, 0.38, 0.08, 0.0], [206.0, 3.5, 0.11, 0.39, 0.05, 0.0], [253.0, 4.01, 0.09, 0.42, 0.03, 0.0], [302.0, 4.5, 0.08, 0.44, 0.02, 0.0]], "hardest_pull_eV_per_Å": 0.23, "at_a_rise_of_Å": 0.81, "as_NH₃_comes_clear": {"angle_from_the_normal_deg": 38, "kinetic_energy_of_its_sideways_motion_eV": 0.05, "kinetic_energy_of_its_rotation_and_vibration_eV": 0.0, "kinetic_energy_of_the_slab_eV": 0.02, "largest_move_of_an_atom_of_the_slab_Å": 0.27}}, "tests_of_the_method": {"The frozen removal energy in r²SCAN on a shifted 2×2 mesh": {"eV": 0.49, "difference_eV": 0.0, "difference_%": 0.0}}, "structure": {"about": "In Å, with atoms counted from 0.", "cell": [[10.728, 0.0, 0.0], [0.593, 10.854, 0.0], [0.0, 0.0, 25.9]], "symbols": ["Si", "N", "Si", "N", "N", "N", "N", "Si", "N", "Si", "Si", "N", "N", "Si", "N", "Si", "N", "Si", "Si", "Si", "N", "N", "Si", "N", "N", "N", "H", "H", "H", "H", "H", "H", "H", "H", "H", "H", "H", "H", "H", "N", "Si", "Si", "N", "Si", "N", "Si", "N", "N", "Si", "N", "N", "N", "Si", "Si", "Si", "N", "Si", "Si", "N", "N", "Si", "Si", "N", "N", "N", "Si", "Si", "Si", "Si", "Si", "Si", "N", "N", "Si", "Si", "N", "N", "N", "N", "N", "N", "N", "N", "N", "N", "N", "N", "N", "N", "N", "H", "H", "H", "H", "F", "H", "H", "H", "H", "H", "F", "H", "H", "F", "F", "H", "H", "H", "H", "H", "H", "F", "H", "H", "F", "H", "H"], "positions": [[1.007, 4.578, 2.898], [3.734, 6.919, 3.282], [5.192, 1.868, 3.478], [8.811, 6.255, 3.483], [3.711, 2.662, 3.536], [5.474, 0.144, 3.553], [0.959, 6.191, 3.706], [7.428, 7.49, 3.714], [8.138, 0.096, 3.828], [2.231, 7.385, 3.867], [4.791, 5.75, 3.882], [10.335, 8.554, 4.019], [1.193, 3.546, 4.276], [10.277, 6.88, 4.401], [3.258, 10.443, 4.433], [10.619, 2.415, 4.501], [6.178, 6.616, 4.522], [6.696, 0.455, 4.708], [2.89, 3.427, 4.774], [9.291, 9.658, 4.783], [6.376, 2.136, 4.84], [7.897, 8.588, 4.904], [8.696, 4.95, 4.914], [9.094, 3.269, 4.985], [3.942, 4.813, 5.137], [2.371, 7.853, 5.543], [3.997, 7.335, 2.398], [3.483, 2.948, 2.589], [6.258, 10.457, 2.727], [11.187, 8.916, 3.608], [8.732, 0.884, 3.606], [2.967, 10.382, 3.474], [10.494, 4.26, 2.169], [2.188, 4.547, 2.0], [5.754, 2.33, 2.18], [6.981, 8.052, 2.418], [1.956, 8.568, 3.009], [5.228, 4.858, 2.786], [10.335, 1.802, 3.178], [0.404, 1.179, 5.467], [2.072, 0.785, 5.523], [3.304, 9.303, 5.767], [9.839, 5.937, 5.794], [7.563, 2.963, 5.788], [7.283, 4.691, 5.926], [6.701, 8.981, 6.155], [4.939, 8.912, 6.3], [3.004, 2.166, 5.963], [6.466, 6.197, 6.224], [9.864, 10.229, 6.452], [7.207, 10.643, 6.323], [2.367, 10.424, 6.766], [4.002, 4.994, 6.853], [10.822, 0.126, 6.813], [1.964, 6.953, 7.117], [7.158, 7.603, 7.145], [8.578, 11.124, 7.281], [10.075, 5.594, 7.436], [8.215, 2.024, 7.128], [0.528, 7.458, 10.776], [3.608, 2.222, 7.591], [4.696, 7.927, 7.76], [10.634, 3.967, 7.785], [4.638, 3.584, 7.573], [3.032, 7.803, 8.139], [10.689, 7.914, 9.231], [4.61, 10.597, 9.349], [9.638, 2.543, 8.068], [8.019, -1.105, 10.141], [1.553, 4.129, 8.404], [7.893, 7.189, 8.633], [5.212, 8.997, 9.045], [7.643, 0.04, 8.946], [-0.286, 6.724, 12.098], [1.301, 1.294, 9.324], [10.638, 1.134, 8.233], [8.666, 5.705, 8.398], [2.352, -0.017, 9.693], [11.132, 6.905, 7.906], [9.728, 5.306, 11.516], [2.261, 2.557, 8.609], [9.315, 7.651, 12.967], [0.581, 1.665, 10.841], [9.1, -0.491, 11.263], [9.019, 8.298, 9.286], [1.59, 4.747, 9.997], [3.29, 8.291, 11.754], [4.408, 0.823, 8.105], [2.352, 5.235, 7.262], [5.055, 6.268, 7.231], [2.671, 8.61, 8.64], [7.31, 0.922, 9.335], [-0.218, 2.285, 10.894], [5.714, 8.629, 9.847], [5.367, 10.988, 10.72], [8.386, 7.859, 12.627], [3.088, 7.693, 12.553], [8.688, 5.119, 9.231], [9.271, -1.016, 12.113], [9.004, 4.825, 12.033], [11.465, 9.293, 8.923], [5.181, 0.533, 7.497], [1.499, 5.739, 10.199], [8.978, 2.845, 9.527], [6.788, 6.878, 9.768], [5.213, 3.739, 8.395], [3.747, 7.71, 11.052], [1.393, 7.946, 11.055], [9.404, 7.789, 13.964], [2.23, 4.291, 10.634], [1.992, -0.602, 10.447], [6.762, -1.576, 11.039], [1.203, 1.824, 11.626], [3.988, 8.968, 12.06], [0.907, 6.507, 13.168], [9.859, 0.149, 11.036], [10.314, 4.682, 10.965]], "held_atoms": [0, 1, 2, 3, 4, 5, 6, 7, 8, 9, 10, 11, 12, 13, 14, 15, 16, 17, 18, 19, 20, 21, 22, 23, 24, 25, 26, 27, 28, 29, 30, 31, 32, 33, 34, 35, 36, 37, 38], "kicked_atoms": [86, 96, 106, 113], "direction_of_the_kick": [0, 0, 1], "moves_of_over_0.2_Å_by_the_end_of_the_trial_at_0.5908_eV": {"N 81": [-0.24, -0.08, -0.06], "N 86": [-1.25, 0.55, 4.59], "H 95": [-0.23, -0.1, -0.1], "H 96": [-1.07, 0.94, 2.79], "H 106": [-1.16, 1.98, 5.4], "H 107": [-0.05, -0.19, 0.02], "H 108": [-0.21, 0.11, -0.1], "H 113": [-1.41, -0.88, 4.71], "F 114": [-0.18, 0.1, 0.06]}}, "run_times": ["r²SCAN relaxation in VASP (117 atoms): 483 s on 32 vCPUs (Intel Xeon).", "single point in VASP (r²SCAN), 6 runs (113 to 117 atoms): 55 to 194 s each on 32 vCPUs (AMD EPYC, Intel Xeon).", "single points of a free atom or molecule in VASP, in several spin states (r²SCAN), 3 runs (4 atoms): 40 to 105 s each on 16 vCPUs (AMD EPYC, Intel Xeon).", "a leg of a r²SCAN trajectory in VASP, 10 runs (117 atoms): 1,432 to 4,582 s each on 32 vCPUs (AMD EPYC, Intel Xeon).", "single points in VASP (r²SCAN, r²SCAN+rVV10, PBEsol, RPBE), 2 runs (113 to 117 atoms): 85 to 87 s each on 32 vCPUs (AMD EPYC, Intel Xeon).", "single points of a free atom or molecule in VASP, in several spin states (r²SCAN, r²SCAN+rVV10, PBEsol, RPBE) (4 atoms): 57 s on 16 vCPUs (Intel Xeon).", "r²SCAN single point in VASP, with Bader's charges by critic2 (117 atoms): 90 s on 32 vCPUs (Intel Xeon).", "single points in VASP (r²SCAN, HSE06), 2 runs (113 to 117 atoms): 251 to 311 s each on 32 vCPUs (AMD EPYC, Intel Xeon).", "single points of a free atom or molecule in VASP, in several spin states (r²SCAN, HSE06) (4 atoms): 52 s on 16 vCPUs (Intel Xeon)."]}